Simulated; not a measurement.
{"formula": "Ca2CrTaO6", "space_group": "C2/m", "property": "lattice thermal conductivity", "of": {"temperature_K": 300}, "method": {"name": "harmonic phonons by finite displacements in r²SCAN+U", "program": "Our DFT code for the forces and phonopy 4.13 for the interpolation, with our own scripts for the force constants and sums", "known_error": "In our tests of r²SCAN, 11 of 136 crystals with a measured structure had an imaginary mode, and in 7 crystals whose lowest mode was at 20i to 73i cm⁻¹, VASP's lay within 9 cm⁻¹ of it."}, "notes": ["Its magnetic state has less symmetry than its space group, as has any distortion that comes with it, which can split modes, and where it makes two kinds of one named point, the softer is listed.", "Wavevectors q are in the reciprocal axes of the conventional cell.", "The values leave out spin–orbit coupling.", "The remaining notes are on the crystal's structure and ground state.", "In our tests on oxides, the gap in r²SCAN with a U missed measured ones by 0.5 eV on average, and was about as often too wide as too narrow.", "r²SCAN+U can choose the wrong magnetic order, or give one to a crystal that really has none."], "caution": "Some of these results are doubtful; see the notes after them.", "values": {"conductivity_W_per_m_K": null}, "structure": {"cell": {"a": 9.427, "b": 5.482, "c": 5.483, "beta": 125.36}, "sites": [["Ca", "4i", 0.2509, 0, 0.7659], ["Cr", "2a", 0, 0, 0], ["Ta", "2d", 0, 0.5, 0.5], ["O", "4i", 0.2507, 0, 0.3418], ["O", "8j", 0.0496, 0.2497, 0.7992]], "relaxed_in": "r²SCAN+U (U = 1 eV on Cr)", "starting_structure": "a calculated one from the Alexandria database"}, "ground_state": {"method": "r²SCAN+U", "program": "our DFT code", "energy_above_hull_meV_per_atom": 15, "magnetic_order": "antiferromagnetic"}, "notes_on_the_results": {"notes": ["No conductivity was calculated, since the Boltzmann equation needs every phonon to be real.", "There are imaginary modes at 1 of the 8 wavevectors that were calculated. The lowest calculated mode is 115i cm⁻¹ at the zone-boundary point q = (1, 0, 0). It has 63% of its kinetic energy on O and 37% on Ca. O moves furthest. So the crystal would distort at 0 K, unless zero-point motion prevents it. Heat can make such a structure stable, which harmonic phonons can't show.", "The remaining notes are on the crystal's structure and ground state.", "The crystal lies 15 meV per atom above another structure of this formula, one from the Materials Project in space group P2_1/c."]}, "run_times": {"this_property": ["Our DFT code, r²SCAN+U single point, 151 runs (spin-polarised): from 12 s (20 atoms, 96 k-points) to 47 s (40 atoms, 48 k-points) on 16 vCPUs, summing to 69 min.", "Our DFT code, PBEsol+U single point (20 atoms, 36 k-points, spin-polarised): 14 s on 4 vCPUs (AMD EPYC).", "Our DFT code, PBEsol+U single point (20 atoms, 180 k-points, spin-polarised): 25 s on 16 vCPUs (AMD EPYC).", "Our DFT code, PBEsol+U relaxation (20 atoms, 36 k-points, spin-polarised, 5 steps): 11 s on 16 vCPUs (AMD EPYC).", "Our DFT code, PBEsol+U single point with band energies, 2 runs (20 atoms, 180 k-points, spin-polarised): 28 s (bands at 52 k-points) and 37 s (bands at 155 k-points) on 16 vCPUs (AMD EPYC).", "Our DFT code, PBEsol+U DFPT permittivity and Born charges with their ground state (20 atoms, 64 k-points, further k-points of its own for the field's response, spin-polarised): 3.7 min on 16 vCPUs (Intel Xeon).", "phonopy, phonon spectrum and thermal properties from given force constants (10 atoms): 5 s on 4 vCPUs (AMD EPYC).", "phonopy, phonon density of states from given force constants (10 atoms): 3 s on 4 vCPUs (AMD EPYC).", "Together these used 20 vCPU-hours."]}}